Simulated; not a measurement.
{"formula": "Pd3InO6", "space_group": "Cmmm", "property": "altermagnetism and spin splitting", "method": {"name": "r²SCAN", "program": "The DFT code and BoltzTraP2 26.3.1", "known_error": "Its classing of a given order agreed with a second analysis for all 137 antiferromagnets in our tests, and r²SCAN overstated the largest splitting by 40% in the one metal that we set against photoemission (Yang et al., arXiv:2405.12575)."}, "notes": ["These values belong to the calculated collinear order, which may well not be the real one, and another order would have others.", "The remaining notes are on the crystal's structure and ground state.", "Without a U, r²SCAN can turn an insulating oxide or halide with moments into a metal.", "r²SCAN can give a metal moments that are too large, or that the real one lacks, and can choose the wrong order."], "values": {"is_altermagnet": true, "largest_spin_moment_within_a_sphere_μB": 0.22, "wave_type": "d", "mean_splitting_in_the_top_1_eV_of_filled_states_eV": 0.072, "mean_splitting_in_the_bottom_1_eV_of_empty_states_eV": 0.097, "largest_splitting_in_those_filled_states_eV": 0.486, "largest_spin_polarisation_of_a_current_percent": 36, "is_clearly_below_other_sorts_of_order": false, "best_other_order_less_best_altermagnet_meV_per_magnetic_atom": 0.5}, "structure": {"cell": {"a": 7.031, "b": 9.973, "c": 3.31}, "sites": [["Pd", "2a", 0, 0, 0], ["Pd", "4f", 0.25, 0.25, 0.5], ["In", "2b", 0.5, 0, 0], ["O", "4j", 0, 0.3499, 0.5], ["O", "8p", 0.2108, 0.1281, 0]], "relaxed_in": "r²SCAN", "starting_structure": "a calculated one from the Alexandria database"}, "ground_state": {"method": "r²SCAN", "program": "dft", "energy_above_hull_meV_per_atom": 20, "magnetic_order": "antiferromagnetic"}, "notes_on_the_results": {"notes": ["In the calculated order, spins are parallel out to 3.31 Å, and opposed in all of the Pd2–Pd2 pairs at 3.52 Å and in all at 4.83 Å. An element's sites are numbered as they come in the structure. The real crystal's pattern can be another.", "It is an altermagnet, of d-wave type. No translation or inversion takes one spin's atoms to the other's, but a twofold rotation does. So the two spins' bands are split, with a sign that changes across two surfaces through Γ. Of the orders that were searched, the best that isn't an altermagnet lies within 4 meV per magnetic atom of it, which is too close to rank. That compares the best order of each sort on the structure and k-points of the search's rougher runs, and so leaves out what each gains by relaxing. An order that alternates from cell to cell is no altermagnet. For each of the 5 distinct ways to double the cell, the one that is most like this order was also run, with no atom moved from this order's own relaxed structure. The lowest of those, which alternates across the (010) planes, lies within 4 meV per magnetic atom of it, which is too close to rank. Of the others, 1 couldn't be compared, since it turned into an altermagnet as the electrons converged. The energy that is given for the best other order counts the lowest of the doubled cells too.", "The splittings leave out spin–orbit coupling, and are between each band and the same band of the other spin at its k-point. A mean splitting is over a mesh of 1,009 k-points that is skewed to keep off the planes where symmetry allows no splitting. The largest splitting found in the top 1 eV of the filled states is 0.49 eV, between −0.39 and +0.10 eV from the Fermi level, at a point near k = (0.5, 0.5, 0.3). Bands are paired in order of energy, which understates a splitting where they cross. By BoltzTraP2, at 300 K and with one relaxation time for both spins, a current is polarised by up to 36%, one way roughly along [3 2 0] and the other way roughly along [3 −2 0]. Here k is in the reciprocal axes of the conventional cell."]}, "run_times": {"this_property": ["r²SCAN single point with band energies (10 atoms, 768 k-points, bands at 504 k-points, spin-polarised): 32 s on 16 vCPUs (AMD EPYC).", "BoltzTraP2, band interpolation and Boltzmann transport for one spin (10 atoms, 3 bands, 540 irreducible k-points): 3 s on 16 vCPUs (AMD EPYC).", "r²SCAN single point, 7 runs (spin-polarised): from 14 s (10 atoms, 432 k-points) to 60 s (20 atoms, 216 k-points) on 16 vCPUs, summing to 4.4 min.", "Together these used 80 vCPU-minutes."]}}